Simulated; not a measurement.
{"formula": "C6H6BrNO2", "space_group": "P2_1/c", "property": "effective masses", "method": {"name": "r²SCAN+rVV10 without spin–orbit coupling or phonons, as the bare bands' conductivity masses, averaged over each edge's carriers at 300 K", "program": "The DFT code and BoltzTraP2 26.3.1"}, "notes": ["A carrier's mass is the harmonic mean over directions.", "The distance to the next band is the least at one k-point, among the states within 0.1 eV of the edge.", "A density-of-states mass gives the effective density of states at 300 K, and can lie under the conductivity mass where a band isn't parabolic.", "Values are capped at 50 mₑ. A heavier mass is only rough, and the interpolation's noise can make it far too light.", "Coordinates of k are in the reciprocal axes of the conventional cell.", "The remaining notes are on the crystal's structure and ground state.", "In a crystal of molecules, the gap in r²SCAN+rVV10 was typically 35 to 45% narrower than by G₀W₀ in our tests."], "structure": {"cell": {"a": 6.978, "b": 7.263, "c": 14.785, "beta": 115.06}, "sites": [["C", "4e", 0.2129, 0.098, 0.0749], ["C", "4e", 0.2234, 0.0887, 0.5085], ["C", "4e", 0.2325, 0.5234, 0.9353], ["C", "4e", 0.2365, 0.2211, 0.9991], ["C", "4e", 0.2622, 0.1488, 0.9179], ["C", "4e", 0.2711, 0.233, 0.3467], ["H", "4e", 0.2081, 0.0303, 0.5726], ["H", "4e", 0.2196, 0.6719, 0.9351], ["H", "4e", 0.2618, 0.5389, 0.8043], ["H", "4e", 0.2699, 0.6467, 0.6275], ["H", "4e", 0.272, 0.0024, 0.9076], ["H", "4e", 0.2891, 0.2216, 0.7811], ["O", "4e", 0.1377, 0.1513, 0.1307], ["O", "4e", 0.274, 0.5727, 0.5705], ["N", "4e", 0.2559, 0.0516, 0.3576], ["Br", "4e", 0.2966, 0.681, 0.2451]], "relaxed_in": "r²SCAN+rVV10", "starting_structure": "a measured one from the Crystallography Open Database"}, "values": {"electron_mass_mₑ": 9.7, "electron_masses_by_direction_mₑ": {"along b": 7.1, "at 11° from a": 8.5, "at 11° from the normal to the ab plane": 19}, "electron_density_of_states_mass_mₑ": 7.7, "effective_density_of_conduction_states_at_300_K_per_cm3": 5.4e+20, "conduction_bottom_at": "Γ", "distance_to_the_next_conduction_band_eV": 0.0, "hole_mass_mₑ": 33, "hole_masses_by_direction_mₑ": {"at 5° from a": 24, "along b": 26, "at 5° from the normal to the ab plane": "over 50"}, "hole_density_of_states_mass_mₑ": 22, "effective_density_of_valence_states_at_300_K_per_cm3": 2.5e+21, "valence_top_at": "near k = (0, 0.19, 0.01)", "distance_to_the_next_valence_band_eV": 0.0}, "ground_state": {"method": "r²SCAN+rVV10", "program": "dft", "energy_above_hull_meV_per_atom": 195, "magnetic_order": "none"}, "notes_on_the_results": {"notes": ["The valence band comes within 0.02 eV of its top at Γ too.", "Holes, whose edge lies at a point near k = (0, 0.19, 0.01): 23.8 mₑ at 5° from a, 26.1 along b and 110 at 5° from the normal to the ab plane, with a harmonic mean of 33.4. Their band comes within 0.02 eV of that edge at Γ, where the gap counts as direct. Their density-of-states mass, with all bands and valleys, is 21.6 mₑ. At the edge's own wavevector, the next band lies 0.01 eV lower. Among the states within 0.1 eV of the edge, that vertical distance falls to zero.", "The remaining notes are on the crystal's structure and ground state.", "Its volume ends 6% smaller than in the measured structure from which it began. The calculation leaves out thermal and zero-point expansion."], "on_the_method": {"known_error": "We have no test on crystals of molecules or on bands as narrow as its electrons' and holes', whose masses depend strongly on the functional, and whose real carriers often hop as small polarons."}}, "run_times": {"this_property": ["r²SCAN+rVV10 single point with band energies, 6 runs (64 atoms, 18 k-points): from 7 s (bands at 1 k-point) to 90 s (bands at 320 k-points) on 16 vCPUs, summing to 3.9 min.", "BoltzTraP2, band interpolation and Boltzmann transport (64 atoms, 16 bands, 233 irreducible k-points): 6 s on 4 vCPUs (AMD EPYC).", "Together these used 63 vCPU-minutes."]}}